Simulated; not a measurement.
{"formula": "CaV4O4(PO4)4", "space_group": "P-1", "property": "magnetic ordering temperature, exchange couplings and magnons", "method": {"name": "r²SCAN+U (U = 1 eV on V) fit to collinear orders' energies, with a classical Monte Carlo", "program": "The DFT code and UppASD 6.0.2", "known_error": "On oxides and fluorides with a U it was mostly too low, and came within a quarter of the measured ordering temperature for 7 of 9 in our first test but only 1 of 11 in a second, where it gave 0.1 to 2 times the measured one, and it was far too high for a ferromagnetic iodide."}, "notes": ["These values belong to the calculated collinear order, which may well not be the real one, and another order would have others.", "The couplings are from the energies of collinear orders, with the relaxed crystal held. 19 runs were made, in cells of up to 58 atoms. The k-meshes have 30 to 64 points.", "The model leaves out anisotropy, which can hold a collinear order against a small gain.", "The Curie–Weiss temperature is much rougher than an ordering temperature, and can have the wrong sign where couplings compete.", "A coupling's neighbours are the number of such pairs that an atom of its first site has, on average.", "With the same couplings, quantum spins S would have mean-field and Curie–Weiss temperatures (S + 1)/S times as large as these classical ones.", "With a U the couplings and magnons may still be too strong. Classical spins order too low, which can hide that in the temperature.", "An element's sites are numbered as they come in the structure.", "The remaining notes are on the crystal's structure and ground state.", "r²SCAN+U can choose the wrong magnetic order, or give one to a crystal that really has none.", "A U can give moments to a compound with one d electron that really has none, as it does the metal SrVO₃, and VO₂, whose ions really pair."], "caution": "Some of these results are doubtful; see the notes after them.", "structure": {"cell": {"a": 5.326, "b": 7.23, "c": 10.143, "alpha": 98.91, "beta": 104.55, "gamma": 111.43}, "sites": [["Ca", "1a", 0, 0, 0], ["V", "1d", 0.5, 0, 0], ["V", "1h", 0.5, 0.5, 0.5], ["V", "2i", 0.2788, 0.7515, 0.2618], ["P", "2i", 0.0527, 0.9348, 0.6816], ["P", "2i", 0.4048, 0.5439, 0.8061], ["O", "2i", 0.108, 0.4355, 0.8219], ["O", "2i", 0.143, 0.8968, 0.8283], ["O", "2i", 0.1457, 0.276, 0.4272], ["O", "2i", 0.1332, 0.9442, 0.3191], ["O", "2i", 0.298, 0.864, 0.0975], ["O", "2i", 0.318, 0.0392, 0.6438], ["O", "2i", 0.3315, 0.6575, 0.4003], ["O", "2i", 0.3853, 0.5827, 0.6606], ["O", "2i", 0.4184, 0.5822, 0.1642], ["O", "2i", 0.4408, 0.2515, 0.0765]], "relaxed_in": "r²SCAN+U (U = 1 eV on V)", "starting_structure": "a calculated one from the Materials Project"}, "values": {"curie_temperature_K": null, "mean_field_temperature_K": null, "curie_weiss_temperature_K": 5.0, "model_keeps_the_order": false, "magnon_bandwidth_meV": null, "mean_spins_with_what_they_induce_μB": {"V1": 1.0, "V2": 1.0}, "chief_couplings": [{"pair": "V1–V1", "distance_Å": 5.33, "neighbours": 2, "J_meV": -0.51}, {"pair": "V1–V1", "distance_Å": 7.23, "neighbours": 2, "J_meV": 0.01}, {"pair": "V1–V1", "distance_Å": 7.25, "neighbours": 2, "J_meV": 0.02}, {"pair": "V2–V2", "distance_Å": 5.33, "neighbours": 2, "J_meV": 0.09}, {"pair": "V2–V2", "distance_Å": 7.23, "neighbours": 2, "J_meV": 0.06}, {"pair": "V2–V2", "distance_Å": 7.25, "neighbours": 2, "J_meV": 0.01}, {"pair": "V1–V2", "distance_Å": 5.75, "neighbours": 2, "J_meV": 0.18}, {"pair": "V1–V2", "distance_Å": 5.82, "neighbours": 2, "J_meV": 0.45}, {"pair": "V1–V2", "distance_Å": 6.67, "neighbours": 2, "J_meV": 0.21}, {"pair": "V1–V2", "distance_Å": 8.51, "neighbours": 2, "J_meV": -0.04}]}, "ground_state": {"method": "r²SCAN+U", "program": "dft", "energy_above_hull_meV_per_atom": 115, "magnetic_order": "ferromagnetic", "kind_of_order_is_decided_in_this_method": false}, "notes_on_the_results": {"notes": ["They are fitted to E = −Σ J e·e over pairs of unit vectors, so a positive J favours parallel spins. There are 10 couplings, out to 8.5 Å, which take in those of longer bonds. The fit misses the energies by 0.00 meV per spin, where those energies span 1.7 meV per spin. One of the orders lies 0.06 meV per spin below the calculated order.", "All of one atom's couplings add up to: V1 +0.65, V2 +1.93 meV.", "Cooled in UppASD, the model ends in a spiral or canted state, 0.11 meV per spin below this order. That gain is 14.2% of the cooled state's energy. In that state the V1–V1 pairs at 5.33 Å that are parallel in this order have a mean cosine of −0.52, and the V1–V2 pairs at 5.75 Å that are parallel in this order have a mean cosine of −0.10.", "In a classical Monte Carlo (UppASD) the cooled state orders at 3.0 K, against 6.2 K in mean field. Since that state isn't the collinear order that was calculated, neither of its temperatures is given as a value.", "The remaining notes are on the crystal's structure and ground state.", "The magnetic order is undecided, since the lowest states are too close to rank with confidence.", "The gap depends on the order: in r²SCAN+U and on the same k-points, another state, with opposed spins and no net moment, has a gap that is 0.09 eV wider."]}, "run_times": {"this_property": ["r²SCAN+U single point, 19 runs (spin-polarised): from 15 s (29 atoms, 64 k-points) to 2.3 min (58 atoms, 30 k-points) on 16 vCPUs, summing to 17 min.", "UppASD, classical Heisenberg Monte Carlo temperature scan with the model's ground state (2 spins and 14 couplings per cell, supercells of some thousands of spins): 52 s on 16 vCPUs (AMD EPYC).", "Together these used 4.9 vCPU-hours."]}}